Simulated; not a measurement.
{"subject": "Diffusion of one Cu adatom on Cu(111) with Sb in a quarter of its top layer", "series": ["Adatoms on Cu(111) with Sb in a quarter of its top layer, in which the adatom changes", "Cu adatoms on Cu(111), with a solute in a quarter of its top layer, in which the solute changes"], "substrate": "The cell has Cu₆₀Sb₄ and one adatom, in 10.07 × 10.07 Å at 60°, and is 21.7 Å high. It was cut from the fcc crystal (a = 3.561 Å in r²SCAN+rVV10), with close-packed rows along x, and its lowest 32 atoms are held. The added element's arrangement is a chosen model, p(2×2), and wasn't compared with others, such as mixed, clustered or misfitted ones. The clean slab was relaxed in each semilocal method, also from one random shake, which found nothing lower by over 0.02 eV. No other reconstruction was tried, whatever the real face does.", "method": {"r²SCAN+rVV10": "Plane-wave PAW in the DFT code, with a cutoff of 450 eV (the middle of a smooth one), 3 × 3 k-points centred on Γ, Gaussian smearing of 0.15 eV extrapolated to zero, and a dipole correction. Sites and saddles were run without spin, unless a test of each found a lower magnetic state. Each site and saddle is converged to 0.03 eV/Å on DFT's own forces, and each saddle's DFT curvature along its path is negative or nearly zero, unless a doubt says otherwise. Forces had an SCF tolerance of 1e-6 eV an atom, which is looser than the default. Each energy had the default, and the program's search for lower electronic states.", "PBEsol": "Converged in the same way at its own lattice constant (+0.1%), with a cutoff of 420 eV. Its points began at r²SCAN+rVV10's, and it had no search of its own for other sites or paths.", "RPBE": "Converged in the same way at its own lattice constant (+3.2%), with a cutoff of 420 eV. Its points began at r²SCAN+rVV10's, and it had no search of its own for other sites or paths.", "search": "The learned potential PET-MAD-S v1.6.0, corrected to this case's 25 r²SCAN+rVV10 points, proposed the structures. From 10 unlike places it found 2 sites and traced 1 path between sites, and 5 exchanges with one surface atom, of which DFT followed the lowest if it came within about 0.6 eV of the hops. Every energy here is DFT's, but which sites a saddle joins, and the stability of each point in other directions, rest on that corrected potential.", "left_out": "The energies have no zero-point or thermal part, and no spin–orbit coupling. The cell is neutral, and the surface has no defects but those named."}, "known_errors": ["No measurement on a strained, capped, alloyed or partly covered metal was compared. Against 87 measured barriers on flat faces, mostly of metals, r²SCAN+rVV10's median error is 26% (0.08 eV), more often too high than too low, which misses our mark of 20%. Between cases that share an adatom or a substrate and differ by over 0.1 eV, it has the right order in 169 of 186 pairs, with a mean error of 47% of the mean difference. The measurements have errors too, and those of different laboratories sometimes differ severalfold. On the 67 that all three have, the median errors are 25% in r²SCAN+rVV10, 26% in PBEsol and 19% in RPBE.", "Against 26 measured adsorption energies of metal atoms, nearly all on metals, r²SCAN+rVV10's median error is 26% (0.53 eV; always guessing the measured median gives 15%), and it binds too strongly in 21. That misses our mark of 10%.", "A harder search from other starts, begun on another potential, was made for 24 random cases of this sort. It changed none of 31 barriers by over 0.03 eV, and 2 more had a value in only one of the searches. Rearranged structures are only met by chance, and it met one over 0.1 eV below the usual search's lowest in 1 of those cases. In one its lowest site was 1.6 eV (20%) higher.", "In 15 random cases on flat metals, two more layers with a finer k-mesh and more vacuum changed barriers by a mean of 0.01 eV (2% of their mean size) and at most 0.03 eV, and adsorption energies by a mean of 0.04 eV (1% or less of their mean size) and at most 0.14 eV. In 1 case the larger cell gave no barrier. In one more the two cells' lowest sites were unlike structures, 2.8 eV apart.", "In 11 random cases on flat metals, a wider cell changed barriers by a mean of 0.01 eV (3% of their mean size) and at most 0.07 eV, and adsorption energies by a mean of 0.04 eV (1% of their mean size) and at most 0.11 eV. In one more the two cells' lowest sites were unlike structures, 1.1 eV apart."], "meanings": "An adsorption energy is from the clean slab and the free atom, and is negative where the atom binds. A barrier for hopping is the highest saddle on the lowest route that was found from the adatom's lowest site to a copy of it, less that site's energy. A structure counts as rearranged, and not as a site, if an atom of the slab has left its place, or if the adatom lies over 2 Å below where it would touch the slab from above (by covalent radii). In an exchange the adatom takes a surface atom's place, and that atom becomes the adatom. Its barrier also counts from the lowest site.", "energies_eV": {"barrier for hopping, in the easiest direction": {"r²SCAN+rVV10": 0.262, "PBEsol": 0.307, "RPBE": 0.222}, "barrier for exchange with a surface atom": {"r²SCAN+rVV10": 0.735, "PBEsol": 0.782, "RPBE": 0.564}, "adsorption energy": {"r²SCAN+rVV10": -2.784, "PBEsol": -2.762, "RPBE": -1.935}}, "agreement_between_methods": ["The barrier for hopping spans 0.085 eV among these 3 methods, or 32% of their mean size.", "The adsorption energy spans 0.849 eV among these 3 methods, or 34% of their mean size.", "Of the easiest hop and exchange, the easiest hop is lower in r²SCAN+rVV10, PBEsol and RPBE.", "They agree on the sign of each energy that more than one of them gives."], "rates_per_second": {"about": "At 25, 100, 250 and 400 °C, for crossing one copy of that saddle from the site that its barrier counts from, by transition-state theory with no tunnelling or recrossing. Every method takes r²SCAN+rVV10's prefactors, which treat the adatom alone, on a held slab, as a quantum harmonic oscillator. The prefactors haven't been checked against measurements, and an error of 0.1 eV in a barrier changes a rate 49-fold at 25 °C and 5.6-fold at 400 °C.", "hopping, in the easiest direction": {"prefactor": "1.9e12, 1.9e12, 1.9e12, 1.9e12 (from vibrations of 2.6, 2.6 and 5.6 THz at the site, and 3.5 and 5.6 THz across the saddle)", "r²SCAN+rVV10": "7.2e7, 5.6e8, 5.8e9, 2.1e10", "PBEsol": "1.2e7, 1.4e8, 2.1e9, 9.7e9", "RPBE": "3.4e8, 1.9e9, 1.4e10, 4.2e10", "fastest_over_slowest": "27, 14, 6.6, 4.3"}, "exchange with a surface atom": {"prefactor": "1.9e12, 1.9e12, 1.9e12, 1.9e12 (assumed to be that for hopping in the easiest direction, so these rates may be tenfold off or more)", "r²SCAN+rVV10": "7.3e-1, 2.3e2, 1.6e5, 6.1e6", "PBEsol": "1.2e-1, 5.3e1, 5.6e4, 2.7e6", "RPBE": "5.6e2, 4.6e4, 7.1e6, 1.2e8", "fastest_over_slowest": "4.8e3, 8.8e2, 1.3e2, 43"}}, "routes_in_r²SCAN+rVV10": {"barrier for hopping, in the easiest direction": "Routes of this height span the whole plane. On the corrected potential one of them has 2 moves, of 2.9 and 2.9 Å, and advances by (-2.5, 4.4) Å.", "barrier for exchange with a surface atom": "On the corrected potential the Sb atom that is pushed out ends 4.0 Å from where the adatom was."}, "sites_and_saddles_in_r²SCAN+rVV10": {"lowest site": {"place": "an hcp hollow (above an atom of the second layer)", "nearest_neighbours_A": "3 Cu at 2.38", "height_over_the_clean_slab's_outermost_atom_A": 1.05, "most_displaced_atom_of_the_slab": "Sb, by 0.19 Å", "adatom's_Bader_charge_e": 0.11, "adatom's_Hirshfeld_moment_muB": 0.0, "change_in_the_work_function_eV": -0.25, "atoms_around_the_adatom_A": "Cu 0.00 0.00 0.00; Cu 0.00 -1.49 -1.85; Cu 1.29 0.74 -1.86; Cu -1.29 0.74 -1.85; Sb 2.48 -1.44 -0.86; Sb 0.00 2.87 -0.86; Sb -2.49 -1.44 -0.86; Cu 0.00 0.00 -3.88"}, "saddle of the hop": {"energy_over_the_lowest_site_eV": 0.262, "place": "the site atop an atom", "nearest_neighbours_A": "1 Cu at 2.25, 2 Sb at 2.64", "height_over_the_clean_slab's_outermost_atom_A": 1.25, "most_displaced_atom_of_the_slab": "Sb, by 0.38 Å", "adatom's_Bader_charge_e": 0.13, "adatom's_Hirshfeld_moment_muB": 0.0, "change_in_the_work_function_eV": -0.17, "adatom's_rough_share_of_the_motion_along_the_path": 0.96, "atoms_around_the_adatom_A": "Cu 0.00 0.00 0.00; Cu 0.00 -0.01 -2.25; Sb 1.26 2.15 -0.87; Sb -1.23 -2.17 -0.87; Cu -1.17 2.15 -1.97; Cu -2.45 -0.06 -1.97; Cu 2.47 0.04 -1.98; Cu 1.20 -2.16 -1.98"}, "saddle of the exchange": {"energy_over_the_lowest_site_eV": 0.735, "nearest_neighbours_A": "1 Cu at 2.27, 1 Sb at 2.39, 1 Cu at 2.45, 1 Cu at 2.48", "height_over_the_clean_slab's_outermost_atom_A": 0.64, "most_displaced_atom_of_the_slab": "Sb, by 1.68 Å, with its neighbours 1 Cu at 2.39, 1 Cu at 2.48, 1 Cu at 2.68, 1 Cu at 2.72 Å", "adatom's_Bader_charge_e": -0.02, "adatom's_Hirshfeld_moment_muB": 0.0, "change_in_the_work_function_eV": 0.16, "adatom's_rough_share_of_the_motion_along_the_path": 0.65, "atoms_around_the_adatom_A": "Cu 0.00 0.00 0.00; Cu -0.83 1.38 -1.60; Sb 1.09 -2.07 0.50; Cu 1.69 1.14 -1.36; Cu -1.85 -0.91 -1.37; Cu 2.87 -1.02 -1.27; Cu -0.61 -3.05 -1.31; Cu 0.54 0.47 -3.43; Cu 0.51 3.40 -1.38; Cu -3.25 1.21 -1.37; Cu -0.69 -1.69 -3.41; Sb -1.96 3.34 -0.41; Cu -1.98 0.48 -3.48; Cu 1.87 -3.29 -1.51"}, "end of the exchange": {"nearest_neighbours_A": "1 Sb at 2.42, 2 Cu at 2.42, 2 Cu at 2.43, 2 Cu at 2.46, 1 Cu at 2.50, 1 Cu at 2.60, 1 Cu at 2.61", "height_over_the_clean_slab's_outermost_atom_A": -0.85, "most_displaced_atom_of_the_slab": "Sb, by 1.66 Å, with its neighbours 1 Cu at 2.42, 1 Cu at 2.59, 1 Cu at 2.60 Å", "place": "in the place of the atom that it pushed out", "adatom's_Bader_charge_e": -0.13, "adatom's_Hirshfeld_moment_muB": 0.0, "change_in_the_work_function_eV": 0.19, "atoms_around_the_adatom_A": "Cu 0.00 0.00 0.00; Sb 0.01 1.17 2.12; Cu -1.27 -0.63 -1.97; Cu 1.27 -0.63 -1.97; Cu -1.25 -2.08 0.08; Cu 1.25 -2.08 0.08; Cu -2.45 0.11 0.17; Cu 2.45 0.11 0.17; Cu 0.00 1.57 -1.95; Cu -1.25 2.28 0.14; Cu 1.25 2.28 0.13; Cu 0.00 -2.80 -1.95; Cu -2.50 1.56 -1.94; Cu 2.50 1.56 -1.94; Cu 0.00 -1.34 -3.98"}, "other site 1": {"energy_over_the_lowest_site_eV": 0.016, "place": "an fcc hollow (above no atom of the second layer)", "nearest_neighbours_A": "2 Cu at 2.37, 1 Cu at 2.38", "height_over_the_clean_slab's_outermost_atom_A": 1.05, "most_displaced_atom_of_the_slab": "Sb, by 0.20 Å", "adatom's_Bader_charge_e": 0.11, "adatom's_Hirshfeld_moment_muB": 0.0, "change_in_the_work_function_eV": -0.26, "atoms_around_the_adatom_A": "Cu 0.00 0.00 0.00; Cu 1.28 -0.75 -1.85; Cu -0.01 1.48 -1.85; Cu -1.30 -0.75 -1.85; Sb 2.48 1.43 -0.85; Sb -0.01 -2.88 -0.86; Sb -2.50 1.43 -0.86; Cu 1.27 0.73 -3.84; Cu -0.01 -1.48 -3.83; Cu -1.29 0.73 -3.83"}}, "clean_surface": {"work_function_eV": {"r²SCAN+rVV10": 4.46, "PBEsol": 4.39, "RPBE": 4.2}}, "free_atom": {"moment_muB": {"r²SCAN+rVV10": 1.0, "PBEsol": 1.0, "RPBE": 1.0}}, "run_times": ["r²SCAN+rVV10 relaxation of a bulk metal in the DFT code (1 atoms): 8 s on 8 vCPUs (AMD EPYC).", "r²SCAN+rVV10 relaxation of a clean slab (64 atoms): 304 s on 16 vCPUs (AMD EPYC).", "search for sites and paths on the learned potential PET-MAD-S v1.6.0 (65 atoms): 428 s on 8 vCPUs (AMD EPYC).", "r²SCAN+rVV10 single points that steer the search in the DFT code, 4 runs (65 atoms): 85 to 202 s each on 16 vCPUs (AMD EPYC).", "search for sites and paths on the learned potential PET-MAD-S v1.6.0, corrected to the DFT points so far, 5 runs (65 atoms): 312 to 688 s each on 8 vCPUs (AMD EPYC, Intel Xeon).", "r²SCAN+rVV10 points that settle a minimum, and its search for lower states, in the DFT code, 4 runs (65 atoms): 399 to 487 s each on 16 vCPUs (AMD EPYC).", "r²SCAN+rVV10 points that settle a saddle, and its search for lower states, in the DFT code, 3 runs (65 atoms): 385 to 594 s each on 16 vCPUs (AMD EPYC).", "r²SCAN+rVV10 single point of a clean slab, with the search for lower states, in the DFT code (64 atoms): 415 s on 16 vCPUs (AMD EPYC).", "r²SCAN+rVV10 states of a free atom in the DFT code (1 atoms): 31 s on 8 vCPUs (AMD EPYC).", "r²SCAN+rVV10 single points for the adatom's vibrations in the DFT code, 2 runs (65 atoms): 190 to 239 s each on 16 vCPUs (AMD EPYC).", "PBEsol relaxation of a bulk metal in the DFT code (1 atoms): 7 s on 8 vCPUs (AMD EPYC).", "PBEsol relaxation of a clean slab, 2 runs (64 atoms): 19 to 295 s each on 16 vCPUs (AMD EPYC).", "PBEsol single point of a clean slab, with the search for lower states, in the DFT code (64 atoms): 165 s on 16 vCPUs (AMD EPYC).", "PBEsol states of a free atom in the DFT code (1 atoms): 11 s on 8 vCPUs (AMD EPYC).", "PBEsol points that settle a minimum, and its search for lower states, in the DFT code, 2 runs (65 atoms): 266 to 296 s each on 16 vCPUs (AMD EPYC).", "PBEsol points that settle a saddle, and its search for lower states, in the DFT code, 2 runs (65 atoms): 225 to 228 s each on 16 vCPUs (AMD EPYC).", "RPBE relaxation of a bulk metal in the DFT code (1 atoms): 6 s on 8 vCPUs (AMD EPYC).", "RPBE relaxation of a clean slab, 2 runs (64 atoms): 27 to 191 s each on 16 vCPUs (AMD EPYC).", "RPBE single point of a clean slab, with the search for lower states, in the DFT code (64 atoms): 268 s on 16 vCPUs (AMD EPYC).", "RPBE states of a free atom in the DFT code (1 atoms): 11 s on 8 vCPUs (AMD EPYC).", "RPBE points that settle a minimum, and its search for lower states, in the DFT code, 2 runs (65 atoms): 258 to 306 s each on 16 vCPUs (AMD EPYC).", "RPBE points that settle a saddle, and its search for lower states, in the DFT code, 2 runs (65 atoms): 253 to 265 s each on 16 vCPUs (AMD EPYC)."]}